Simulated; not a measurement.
{"formula": "La3IrAg", "space_group": "Pnma", "property": "Bader charges", "method": {"name": "r²SCAN, with Bader's analysis of the density", "program": "our DFT code", "known_error": "In our tests on over 100 crystals, our DFT code's and VASP's mean charges of an element differed by 0.01 e in the median, and by about 0.3 e at most, in perchlorates, where our DFT code's match a calculation with all the electrons."}, "notes": ["A Bader charge is not an oxidation state: in a salt it's usually smaller, and in an alloy it also counts how the atoms share the space.", "Our own script averages the atoms' charges, and gives any maximum of the density on a bond between two like atoms of a non-metal or metalloid to those atoms.", "Electrons between the atoms, as in an electride, count as an atom's unless the density has a maximum there.", "The values leave out spin–orbit coupling."], "structure": {"cell": {"a": 8.447, "b": 4.773, "c": 14.734}, "sites": [["La", "4c", 0.0051, 0.25, 0.1085], ["La", "4c", 0.1454, 0.25, 0.5199], ["La", "4c", 0.3332, 0.25, 0.7901], ["Ir", "4c", 0.1924, 0.25, 0.9498], ["Ag", "4c", 0.3877, 0.25, 0.1732]], "relaxed_in": "r²SCAN", "starting_structure": "a calculated one from the Alexandria database"}, "values": {"mean_charges_e": {"La": 1.19, "Ir": -2.1, "Ag": -1.46}, "mean_basin_volumes_Å3": {"La": 26.4, "Ir": 33.5, "Ag": 36.0}}, "ground_state": {"method": "r²SCAN", "program": "our DFT code", "energy_above_hull_meV_per_atom": 5, "magnetic_order": "none"}, "run_times": {"this_property": ["Our DFT code, r²SCAN single point with Bader charges (20 atoms, 162 k-points): 58 s on 16 vCPUs (Intel Xeon)."]}}